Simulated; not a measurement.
{"formula": "Ca3Fe2O7", "space_group": "Cmc2_1", "property": "band gap", "method": {"name": "HSE06, without phonons or spin–orbit coupling", "program": "dft", "known_error": "In our tests HSE06 and r²SCAN disagreed on which magnets are half-metals, as on Co₂MnSi and Co₂FeSi, and we have no test of one spin's gap against measurement."}, "notes": ["HSE06 exaggerates a metal's splitting of the spins, and can make a half-metal of one that really has no such gap, or no moments.", "The calculation keeps the crystal's symmetry, so it could miss a gap that needs orbitals or charges to order, or atoms to pair.", "The remaining notes are on the crystal's structure and ground state.", "r²SCAN+U can choose the wrong magnetic order, or give one to a crystal that really has none."], "caution": "The crystal's structure or ground state is in some doubt; see the notes after the results.", "structure": {"cell": {"a": 19.235, "b": 5.357, "c": 5.334}, "sites": [["Ca", "4a", 0, 0.2447, 0], ["Ca", "8b", 0.1857, 0.2387, 0.0583], ["Fe", "8b", 0.0989, 0.2514, 0.5325], ["O", "4a", 0, 0.3134, 0.5427], ["O", "8b", 0.0851, 0.03, 0.2516], ["O", "8b", 0.1094, 0.4698, 0.812], ["O", "8b", 0.1973, 0.1988, 0.5222]], "relaxed_in": "r²SCAN+U (U = 2.5 eV on Fe)", "starting_structure": "a calculated one from the Materials Project"}, "values": {"band_gap_eV": 0.0, "gap_of_one_spin_eV": 2.55, "sizes_of_the_largest_moments_within_atomic_spheres_μB": {"Fe": 3.49}}, "ground_state": {"method": "r²SCAN+U", "program": "dft", "energy_above_hull_meV_per_atom": 0, "band_gap_eV": 0.0, "magnetic_order": "ferromagnetic", "kind_of_order_is_decided_in_this_method": false}, "notes_on_the_results": {"notes": ["The valence and conduction bands overlap, by at least 0.39 eV.", "It is a half-metal in HSE06: the minority spin has a gap of 2.55 eV, with the Fermi level about 1.3 eV above the gap's lower edge.", "In r²SCAN+U it is a half-metal too.", "The remaining notes are on the crystal's structure and ground state.", "The magnetic order is undecided, since the lowest states are too close to rank with confidence.", "The crystal comes out as a metal with its U, which suits insulators: a U favours moments, and an order of charges or orbitals that would open a gap can be missed."]}, "run_times": {"this_property": ["HSE06 single point with band energies (24 atoms, 75 k-points, bands at 12 k-points, spin-polarised): 17 min on 16 vCPUs (AMD EPYC).", "HSE06 single point with band energies (24 atoms, 75 k-points, bands at 12 k-points, spin-polarised): 9.4 min on 32 vCPUs (AMD EPYC).", "PBEsol+U single point, 6 runs (24 atoms, 15 k-points, spin-polarised): 15 to 29 s each on 4 vCPUs (AMD EPYC), summing to 2.2 min.", "PBEsol+U search for the lowest filling of the orbitals (24 atoms, 15 k-points, spin-polarised, light settings): 1.9 min on 4 vCPUs (AMD EPYC).", "Together these used 9.8 vCPU-hours."]}}